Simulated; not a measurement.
{"formula": "MoP2", "space_group": "Cmc2_1", "property": "Seebeck coefficient against doping and temperature", "of": {"carriers": "holes"}, "method": {"name": "Boltzmann equation at a constant relaxation time, on HSE06's bands with spin–orbit coupling, as our own script fitted them to its levels and r²SCAN's", "program": "The DFT code and BoltzTraP2 26.3.1", "known_error": "In our tests on five undoped semimetals at 300 K, it had the wrong sign in two, and missed the measured coefficients by 8 to 79 μV/K, while it gave another, Fe₂VAl, a false gap of about 1 eV. In later tests with the DFT code on ScAs and WSi₂, whose bands overlap by over 1 eV, it had the right signs, and missed their small coefficients by up to 7 μV/K. Our only test on a doped crystal whose bands overlap by over 0.1 eV in r²SCAN was Cu₃SbSe₄, which is really a semiconductor, and there it missed measured coefficients by up to 370 μV/K."}, "notes": ["BoltzTraP2 interpolated the bands from 611 k-points that symmetry leaves distinct, and misses further points near the edges by about 6 meV.", "Each mass is that of one parabolic band with as many holes and the same conductivity or Seebeck coefficient. Those are of the holes alone, and count the undoped crystal's own among them.", "The values without an axis are for grains of all orientations side by side.", "While one sign of carrier conducts, the coefficient depends on how the relaxation time changes with energy, and not on its length. The second set of values has scattering in proportion to the density of states, which in doped crystals missed measurements by more, nearly always falling short, and sometimes had the wrong sign. Among undoped semimetals it had the measured sign in CoSi, NbP, NbAs, TaAs and ScAs, but on r²SCAN's bands not in Fe₂VAl.", "Doping only moves the Fermi level in the static crystal's bands, which is crude at 10²¹ per cm³. Phonon drag and polarons are left out, and whether the crystal can be so doped or so heated isn't calculated."], "caution": "Some of these results are doubtful; see the notes after them.", "structure": {"cell": {"a": 3.162, "b": 11.197, "c": 5.001}, "sites": [["Mo", "4a", 0, 0.0934, 0], ["P", "4a", 0, 0.2995, 0.1967], ["P", "4a", 0, 0.4311, 0.8808]], "relaxed_in": "r²SCAN", "starting_structure": "a calculated one from the Materials Project"}, "values": {"net_doping_per_cm3": [1e+18, 1e+19, 1e+20, 1e+21], "seebeck_coefficient_microvolt_per_K": {"300 K": [3, 3, 3, 5], "600 K": [1, 1, 3, 10], "900 K": [-2, -2, 0, 15]}, "seebeck_coefficient_with_scattering_by_density_of_states_microvolt_per_K": {"300 K": [-23, -22, -16, 2], "600 K": [-69, -68, -63, -20], "900 K": [-79, -79, -78, -51]}, "seebeck_coefficient_by_axis_microvolt_per_K": {"a": {"300 K": [7, 7, 7, 7], "600 K": [8, 9, 9, 14], "900 K": [7, 7, 9, 19]}, "b": {"300 K": [-18, -18, -18, -19], "600 K": [-33, -33, -34, -31], "900 K": [-44, -44, -43, -35]}, "c": {"300 K": [12, 12, 12, 12], "600 K": [15, 15, 17, 23], "900 K": [15, 15, 17, 31]}}, "conductivity_over_relaxation_time_1e18_per_ohm_m_s": {"300 K": [62, 62, 62, 66], "600 K": [63, 64, 64, 67], "900 K": [66, 66, 66, 69]}, "conductivity_over_relaxation_time_by_axis_1e18_per_ohm_m_s": {"a": {"300 K": [61, 61, 62, 68], "600 K": [62, 62, 63, 68], "900 K": [64, 64, 64, 69]}, "b": {"300 K": [44, 44, 43, 34], "600 K": [46, 46, 44, 35], "900 K": [48, 48, 47, 38]}, "c": {"300 K": [81, 81, 82, 96], "600 K": [83, 83, 84, 96], "900 K": [86, 86, 87, 98]}}, "undoped_seebeck_coefficient_microvolt_per_K": {"300 K": 3, "600 K": 1, "900 K": -2}, "undoped_seebeck_coefficient_with_scattering_by_density_of_states_microvolt_per_K": {"300 K": -23, "600 K": -69, "900 K": -79}, "undoped_seebeck_coefficient_by_axis_microvolt_per_K": {"a": {"300 K": 7, "600 K": 8, "900 K": 7}, "b": {"300 K": -18, "600 K": -33, "900 K": -44}, "c": {"300 K": 12, "600 K": 15, "900 K": 15}}, "undoped_conductivity_over_relaxation_time_1e18_per_ohm_m_s": {"300 K": 62, "600 K": 63, "900 K": 66}, "undoped_conductivity_over_relaxation_time_by_axis_1e18_per_ohm_m_s": {"a": {"300 K": 61, "600 K": 62, "900 K": 64}, "b": {"300 K": 44, "600 K": 46, "900 K": 48}, "c": {"300 K": 81, "600 K": 83, "900 K": 86}}, "undoped_carriers_of_each_sign_per_cm3": {"300 K": 6.5e+20, "600 K": 6.8e+20, "900 K": 7.3e+20}, "fermi_level_below_the_valence_band_top_eV": {"300 K": [0.11, 0.11, 0.12, 0.21], "600 K": [0.11, 0.11, 0.12, 0.21], "900 K": [0.09, 0.09, 0.1, 0.21]}, "conductivity_mass_in_electron_masses": {"300 K": [1.3, 1.3, 1.3, 1.4], "600 K": [1.3, 1.4, 1.4, 1.4], "900 K": [1.4, 1.4, 1.4, 1.4]}, "seebeck_mass_in_electron_masses": {"300 K": [2.0, 2.0, 2.0, 1.7], "600 K": [1.9, 1.9, 1.9, 1.8], "900 K": [1.9, 1.9, 1.9, 1.8]}, "highest_power_factor_over_relaxation_time_1e10_W_per_m_K2_s": {"300 K": 0.15, "600 K": 0.71, "900 K": 1.5}, "doping_at_that_power_factor_per_cm3": {"300 K": 1e+21, "600 K": 1e+21, "900 K": 1e+21}, "seebeck_coefficient_at_that_power_factor_microvolt_per_K": {"300 K": 5, "600 K": 10, "900 K": 15}, "overlap_of_these_bands_eV": 0.59}, "ground_state": {"method": "r²SCAN", "program": "dft", "energy_above_hull_meV_per_atom": 0, "magnetic_order": "none"}, "notes_on_the_results": {"notes": ["The bands are r²SCAN's, corrected by a fit to HSE06's own levels at 94 k-points. Near the edges the fit misses a point that is left out of it by about 9 meV, on average.", "The bands have an overlap of 0.59 eV, against an overlap of 0.66 eV in r²SCAN with spin–orbit coupling. A narrow gap or an overlap can change much with the method, and these results with it.", "Within 0.3 eV of their top, the valence bands have maxima at the zone-boundary point k = (0.5, 0.5, 0) (2 valleys). Here k is in the reciprocal axes of the conventional cell. Valleys with a barrier of under 15 meV between them count as one.", "If the real crystal has a gap, even HSE06 may leave it too narrow or closed, since the structure was relaxed without one, which can move the bonds that set it.", "The undoped crystal's own electrons and holes change the coefficient by 10 μV/K or more up to 10²¹ per cm³ at 300 K, up to 10²¹ at 600 K and up to 10²¹ at 900 K, and the second set's often at heavier doping and lower temperature too. Those values, of which some even have their sign reversed, hang on the overlap, and on giving electrons and holes the same relaxation time.", "The undoped values hang on the overlap, and the coefficient above all on the assumption that electrons and holes have the same relaxation time. At 300 and 600 K the two sets disagree even in its sign, so the bands alone don't settle it.", "The highest power factor is sought among the dopings of 10¹⁷ to 10²¹ per cm³ that give the coefficient the carriers' own sign, and leave the Fermi level within 0.5 eV of the overlap. At 300, 600 and 900 K it is still rising at one of those limits. At 300, 600 and 900 K its coefficient is under 100 μV/K in size, so the carriers' own conduction of heat would leave a poor thermoelectric.", "The remaining notes are on the crystal's structure and ground state.", "Learned potentials relaxed some other structures of this formula and put them higher, and DFT didn't calculate them, so one may still be lower."]}, "run_times": {"this_property": ["r²SCAN+SOC single point with band energies, 8 runs (6 atoms, 600 k-points): from 11 s (bands at 26 k-points) to 25 s (bands at 130 k-points) on 16 vCPUs (AMD EPYC), summing to 2.4 min.", "Gaussian-process model of a hybrid's correction to the bands, 4 runs: 1 to 2 s each on 4 vCPUs (AMD EPYC), summing to 6 s.", "HSE06+SOC single point with band energies, 3 runs (6 atoms, 80 k-points, light settings): from 5.1 min (bands at 20 k-points) to 7.3 min (bands at 28 k-points) on 16 vCPUs (AMD EPYC), summing to 18 min.", "BoltzTraP2, band interpolation and Boltzmann transport (6 atoms, 14 bands, 611 irreducible k-points): 12 s on 4 vCPUs (AMD EPYC).", "BoltzTraP2, band interpolation and search for valleys (6 atoms, 14 bands, 611 irreducible k-points): 8 s on 4 vCPUs (AMD EPYC).", "Together these used 5.5 vCPU-hours."]}}